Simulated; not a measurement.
{"material": "amorphous ZrO₂ on InAs", "family": "amorphous insulators on silicon, germanium and other cubic channels", "design": {"channel": "InAs", "host": "Zr", "guest": "Zr", "share": 0.1, "nitrogen": 0}, "what": "one periodic stack of amorphous ZrO₂ and InAs(001), with two interfaces", "formula": "In48Zr50As40O112", "method": "A stack is periodic, with two abrupt interfaces on InAs(001), and has no native oxide, interlayer, hydrogen or fixed charge. Both of the channel's faces end in In. The insulator has just enough extra anions to take the electrons of the faces' cut bonds. The insulator was melted and quenched between the faces by the learned potential PET-MAD, with every mass set to 25 u, under restraints that keep the channel whole, its back bonds free of anions, the anions apart and the film unpolarised. Then r²SCAN relaxed it for up to about eight steps at one k-point, with the channel's inner planes held, and lined up the two sides by the potentials at their atoms. The insulator's edges are medians over 6 cells of the glass alone, which PET-MAD quenched and r²SCAN relaxed. They are from PBE0 with 1/ε∞ of exact exchange, in one snapshot of PET-MAD's zero-point and 300 K vibrations. The channel's edges are HSE06's at r²SCAN's lattice, with the valence edge raised as spin–orbit coupling raises r²SCAN's. The code is our DFT code, but for the channel's lattice and spin–orbit shift and the glass's ε∞, which are VASP's.", "check_against_measurements": {"summary": "This method failed its check, against internal photoemission from one group on 12 channels and photoemission from seven groups on silicon. Between channels, a change in the insulator's conduction edge over the channel's valence edge was 0.68 eV off (root mean square), where 0.5 was allowed and predicting no change gives 0.70. A change of insulator was 0.69 eV off for electrons, against 0.64, and 0.87 for holes, against 0.92. Without silica, both were about twice as far off as predicting no change. Against internal photoemission, the conduction edges of insulators other than silica lay 0.5 eV too low on silicon, on average, and 0.5 eV too high on germanium. Barriers for holes were 0.7 eV too high on average, and Al₂O₃'s and HfO₂'s on silicon 0.9 to 2.3 eV too high. Nine of the alloy channels weren't compared, SiGe among them. The channel's gap, which the barrier for electrons subtracts, is unchecked, as are the density, the permittivity and the bonds.", "properties": {}}, "caveats": ["The potential feels no long-range field, and it sets where the ions near the interface end up, and so the interface's dipole. Melting eight pairs again in r²SCAN moved their mean barriers by up to 0.7 eV, and the standard errors leave that out.", "A stack has a gap if r²SCAN gives it over 0.3 eV at its one k-point. The others are averaged in, and the mean is unsound if they are the majority.", "By our own rule, a cell is partly crystallised if its cations' strongest Bragg peak is over half a perfect crystal's. Glassy ones have 0.15 to 0.4 of it, and some lie between.", "The hybrid's gaps of these glasses can miss those of real films by about 2 eV either way. Silica's is 9.9 eV against a measured 8.9 (Afanas'ev and Stesmans, 2000)."], "this_stack": {"electron_barrier_ev": 2.842, "hole_barrier_ev": 2.369, "r2scan_gap_at_one_k_point_ev": 1.265}, "mean_of_all_stacks": {"electron_barrier_ev": 2.858, "hole_barrier_ev": 2.354, "percent_with_a_gap": 100.0}, "partly_crystallised": false, "strongest_bragg_peak_of_the_cations": 0.221, "mean_atom_of_the_channel_faces": {"bonds_to_insulator_anions": 2.312, "bonds_to_insulator_cations": 0.062, "bonds_along_the_face": 0.0, "share_with_under_four_bonds": 0.0}, "largest_force_left_ev_angstrom": 0.072, "quench_ps": 13.8, "structure_from_learned_potential": {"lattice_angstrom": [[12.219, 0.0, 0.0], [0.0, 12.219, 0.0], [0.0, 0.0, 32.382]], "sites_fractional": [["In", 0.9939, 0.9732, 0.4795], ["In", 0.2786, 0.2697, 0.4665], ["In", 0.0571, 0.516, 0.4715], ["In", 0.264, 0.7548, 0.4561], ["In", 0.4841, 0.9633, 0.4645], ["In", 0.7689, 0.2484, 0.4872], ["In", 0.5056, 0.4723, 0.4792], ["In", 0.8389, 0.7153, 0.487], ["As", 0.1411, 0.3759, 0.4206], ["As", 0.3829, 0.1214, 0.4239], ["As", 0.1194, 0.8812, 0.4217], ["As", 0.3977, 0.6141, 0.4253], ["As", 0.6344, 0.3635, 0.4284], ["As", 0.8762, 0.1189, 0.4337], ["As", 0.6474, 0.8559, 0.4324], ["As", 0.8969, 0.6088, 0.4216], ["In", 0.9958, 0.2449, 0.3795], ["In", 0.2504, 0.004, 0.3766], ["In", 0.999, 0.7512, 0.3756], ["In", 0.2618, 0.509, 0.3753], ["In", 0.5055, 0.2557, 0.3777], ["In", 0.746, 0.998, 0.3813], ["In", 0.513, 0.7545, 0.3789], ["In", 0.7448, 0.497, 0.3793], ["As", 0.125, 0.125, 0.3302], ["As", 0.375, 0.375, 0.3302], ["As", 0.125, 0.625, 0.3302], ["As", 0.375, 0.875, 0.3302], ["As", 0.625, 0.125, 0.3302], ["As", 0.875, 0.375, 0.3302], ["As", 0.625, 0.625, 0.3302], ["As", 0.875, 0.875, 0.3302], ["In", 0.0, 0.0, 0.283], ["In", 0.25, 0.25, 0.283], ["In", 0.0, 0.5, 0.283], ["In", 0.25, 0.75, 0.283], ["In", 0.5, 0.0, 0.283], ["In", 0.75, 0.25, 0.283], ["In", 0.5, 0.5, 0.283], ["In", 0.75, 0.75, 0.283], ["As", 0.125, 0.375, 0.2358], ["As", 0.375, 0.125, 0.2358], ["As", 0.125, 0.875, 0.2358], ["As", 0.375, 0.625, 0.2358], ["As", 0.625, 0.375, 0.2358], ["As", 0.875, 0.125, 0.2358], ["As", 0.625, 0.875, 0.2358], ["As", 0.875, 0.625, 0.2358], ["In", 0.0, 0.25, 0.1887], ["In", 0.25, 0.0, 0.1887], ["In", 0.0, 0.75, 0.1887], ["In", 0.25, 0.5, 0.1887], ["In", 0.5, 0.25, 0.1887], ["In", 0.75, 0.0, 0.1887], ["In", 0.5, 0.75, 0.1887], ["In", 0.75, 0.5, 0.1887], ["As", 0.125, 0.125, 0.1415], ["As", 0.375, 0.375, 0.1415], ["As", 0.125, 0.625, 0.1415], ["As", 0.375, 0.875, 0.1415], ["As", 0.625, 0.125, 0.1415], ["As", 0.875, 0.375, 0.1415], ["As", 0.625, 0.625, 0.1415], ["As", 0.875, 0.875, 0.1415], ["In", 0.9905, 0.0085, 0.094], ["In", 0.2458, 0.2503, 0.0933], ["In", 0.0023, 0.5013, 0.0926], ["In", 0.2435, 0.7522, 0.0945], ["In", 0.4977, 0.0059, 0.0944], ["In", 0.7457, 0.2528, 0.0942], ["In", 0.4953, 0.5052, 0.0954], ["In", 0.75, 0.7541, 0.0907], ["As", 0.1209, 0.3706, 0.0415], ["As", 0.3727, 0.1285, 0.0459], ["As", 0.121, 0.8855, 0.0474], ["As", 0.3577, 0.6145, 0.0482], ["As", 0.6268, 0.3889, 0.0489], ["As", 0.8615, 0.1271, 0.0436], ["As", 0.6186, 0.8858, 0.045], ["As", 0.8926, 0.6373, 0.0443], ["In", 0.9591, 0.2778, 0.9986], ["In", 0.2653, 0.9829, 0.0006], ["In", 0.0096, 0.7739, 0.9926], ["In", 0.2697, 0.4677, 0.9943], ["In", 0.5022, 0.2634, 0.0041], ["In", 0.7185, 0.0244, 0.9936], ["In", 0.4762, 0.7554, 0.008], ["In", 0.7468, 0.5257, 0.0042], ["O", 0.0514, 0.8898, 0.6289], ["Zr", 0.4846, 0.6643, 0.7619], ["O", 0.4065, 0.0154, 0.8383], ["Zr", 0.6171, 0.4827, 0.8318], ["O", 0.8495, 0.3894, 0.974], ["O", 0.3295, 0.1903, 0.6867], ["O", 0.5205, 0.9931, 0.9143], ["O", 0.574, 0.0639, 0.7615], ["O", 0.2549, 0.253, 0.6175], ["O", 0.4693, 0.7763, 0.8171], ["O", 0.683, 0.5581, 0.6476], ["O", 0.7964, 0.4141, 0.7065], ["O", 0.3426, 0.8816, 0.4877], ["O", 0.6877, 0.4147, 0.7827], ["Zr", 0.1681, 0.1229, 0.7066], ["O", 0.9642, 0.4612, 0.6023], ["Zr", 0.3683, 0.0157, 0.8998], ["Zr", 0.9843, 0.6822, 0.7187], ["O", 0.0091, 0.5499, 0.869], ["O", 0.3468, 0.8464, 0.9755], ["O", 0.3935, 0.3559, 0.5047], ["Zr", 0.3757, 0.5969, 0.5717], ["O", 0.4894, 0.987, 0.5294], ["O", 0.7505, 0.7308, 0.6053], ["Zr", 0.2737, 0.3533, 0.6663], ["O", 0.3256, 0.4438, 0.5875], ["Zr", 0.1789, 0.4889, 0.884], ["Zr", 0.1556, 0.8596, 0.6791], ["O", 0.0306, 0.1677, 0.5993], ["O", 0.4467, 0.1924, 0.5857], ["Zr", 0.2564, 0.0773, 0.8097], ["O", 0.7494, 0.4671, 0.5846], ["O", 0.513, 0.5595, 0.5364], ["O", 0.104, 0.9918, 0.8256], ["O", 0.1798, 0.3448, 0.9187], ["O", 0.9058, 0.3181, 0.8869], ["Zr", 0.3861, 0.3824, 0.8011], ["Zr", 0.9497, 0.6824, 0.8338], ["Zr", 0.4673, 0.9435, 0.7853], ["O", 0.0068, 0.1761, 0.9479], ["Zr", 0.4766, 0.165, 0.7244], ["O", 0.4325, 0.1843, 0.9077], ["O", 0.9083, 0.9888, 0.5869], ["O", 0.3976, 0.3734, 0.9672], ["Zr", 0.6415, 0.7584, 0.8412], ["O", 0.953, 0.9852, 0.7705], ["Zr", 0.0747, 0.5779, 0.6272], ["O", 0.6252, 0.1878, 0.511], ["O", 0.9722, 0.7702, 0.8886], ["O", 0.9988, 0.8589, 0.7113], ["O", 0.6353, 0.9173, 0.8148], ["O", 0.3967, 0.6167, 0.7075], ["O", 0.8257, 0.2887, 0.6417], ["O", 0.9717, 0.2924, 0.7931], ["O", 0.4589, 0.0344, 0.678], ["O", 0.7639, 0.0081, 0.9283], ["O", 0.5115, 0.3626, 0.8462], ["Zr", 0.0907, 0.8751, 0.7749], ["O", 0.0147, 0.3894, 0.519], ["O", 0.3145, 0.658, 0.7797], ["O", 0.6987, 0.0916, 0.5912], ["O", 0.1646, 0.65, 0.4923], ["O", 0.8118, 0.6793, 0.7236], ["Zr", 0.6997, 0.0699, 0.8049], ["O", 0.6326, 0.145, 0.8495], ["O", 0.8653, 0.8116, 0.9639], ["O", 0.845, 0.0875, 0.8402], ["O", 0.5795, 0.7707, 0.6653], ["Zr", 0.2822, 0.7217, 0.9331], ["Zr", 0.095, 0.8755, 0.8858], ["O", 0.6069, 0.5897, 0.7213], ["O", 0.2606, 0.0528, 0.5741], ["O", 0.2572, 0.6459, 0.8751], ["Zr", 0.832, 0.858, 0.9093], ["Zr", 0.2959, 0.7561, 0.8283], ["O", 0.5979, 0.1401, 0.9773], ["O", 0.5939, 0.3292, 0.9205], ["O", 0.1952, 0.5003, 0.6655], ["Zr", 0.1478, 0.1881, 0.9127], ["O", 0.5814, 0.6149, 0.871], ["Zr", 0.7646, 0.3756, 0.9184], ["Zr", 0.7559, 0.5318, 0.752], ["O", 0.4295, 0.4042, 0.6712], ["O", 0.4207, 0.9466, 0.6092], ["O", 0.7463, 0.6287, 0.5298], ["Zr", 0.8459, 0.1429, 0.6065], ["Zr", 0.2245, 0.5942, 0.7285], ["Zr", 0.7676, 0.2348, 0.7017], ["O", 0.867, 0.2256, 0.5477], ["O", 0.1168, 0.7756, 0.8319], ["O", 0.6226, 0.6614, 0.9947], ["O", 0.2381, 0.0629, 0.9442], ["O", 0.2682, 0.2583, 0.8043], ["O", 0.1004, 0.6967, 0.6689], ["Zr", 0.6036, 0.1374, 0.9123], ["O", 0.3648, 0.753, 0.5604], ["Zr", 0.7276, 0.7159, 0.6704], ["Zr", 0.1403, 0.33, 0.7749], ["O", 0.8801, 0.5464, 0.7988], ["Zr", 0.09, 0.7223, 0.5426], ["O", 0.459, 0.2944, 0.7591], ["O", 0.7599, 0.2084, 0.9234], ["Zr", 0.035, 0.2337, 0.5425], ["Zr", 0.3405, 0.9105, 0.5517], ["Zr", 0.9358, 0.4164, 0.838], ["Zr", 0.8936, 0.838, 0.609], ["Zr", 0.3495, 0.094, 0.6298], ["O", 0.2156, 0.5664, 0.9457], ["Zr", 0.6052, 0.656, 0.9328], ["O", 0.6525, 0.6437, 0.7952], ["O", 0.9704, 0.7506, 0.7785], ["O", 0.9204, 0.5882, 0.6647], ["O", 0.7941, 0.4111, 0.4973], ["O", 0.0685, 0.5515, 0.7386], ["Zr", 0.5703, 0.1097, 0.5569], ["Zr", 0.8971, 0.9966, 0.7097], ["Zr", 0.9826, 0.1209, 0.8066], ["O", 0.9854, 0.7052, 0.5919], ["Zr", 0.3306, 0.3008, 0.5624], ["O", 0.2766, 0.8964, 0.7963], ["Zr", 0.1, 0.0112, 0.5888], ["O", 0.2793, 0.8602, 0.8875], ["O", 0.0566, 0.0749, 0.5255], ["O", 0.4421, 0.6763, 0.942], ["O", 0.2623, 0.4475, 0.7602], ["O", 0.4924, 0.6061, 0.6142], ["Zr", 0.8297, 0.4572, 0.6434], ["O", 0.4766, 0.5221, 0.7929], ["O", 0.6701, 0.7908, 0.906], ["O", 0.8077, 0.0927, 0.6685], ["O", 0.0386, 0.1662, 0.8655], ["O", 0.9688, 0.9743, 0.9023], ["O", 0.9659, 0.6049, 0.5179], ["O", 0.3249, 0.4288, 0.8657], ["O", 0.4725, 0.8351, 0.7365], ["O", 0.1597, 0.7507, 0.7372], ["O", 0.8027, 0.1274, 0.7513], ["O", 0.1131, 0.4137, 0.8302], ["O", 0.3067, 0.8117, 0.666], ["Zr", 0.8941, 0.1343, 0.9015], ["O", 0.1263, 0.1507, 0.7697], ["O", 0.3649, 0.0703, 0.7604], ["O", 0.1294, 0.7987, 0.9435], ["Zr", 0.8764, 0.4762, 0.541], ["O", 0.7077, 0.5273, 0.9404], ["O", 0.2033, 0.2567, 0.5264], ["Zr", 0.4345, 0.3438, 0.9048], ["O", 0.7633, 0.4518, 0.8616], ["O", 0.1759, 0.9668, 0.7289], ["Zr", 0.6565, 0.6019, 0.5794], ["O", 0.8276, 0.8567, 0.6655], ["O", 0.8061, 0.7646, 0.8457], ["O", 0.0117, 0.0963, 0.6929], ["O", 0.162, 0.8716, 0.5525], ["Zr", 0.4525, 0.8717, 0.6716], ["O", 0.2005, 0.0292, 0.6505], ["O", 0.9485, 0.8301, 0.5132], ["O", 0.2494, 0.1184, 0.8699], ["O", 0.6151, 0.2272, 0.6965], ["O", 0.183, 0.6216, 0.5807], ["Zr", 0.5096, 0.5426, 0.6728], ["O", 0.1567, 0.2965, 0.7098]]}, "structure_after_r2scan": {"lattice_angstrom": [[12.219, 0.0, 0.0], [0.0, 12.219, 0.0], [0.0, 0.0, 32.382]], "sites_fractional": [["In", 0.9977, 0.964, 0.4816], ["In", 0.28, 0.2674, 0.4672], ["In", 0.0596, 0.5095, 0.4725], ["In", 0.266, 0.7497, 0.4566], ["In", 0.4849, 0.9599, 0.4648], ["In", 0.7726, 0.2414, 0.4882], ["In", 0.5079, 0.4686, 0.4798], ["In", 0.8464, 0.7064, 0.4888], ["As", 0.1424, 0.3717, 0.4207], ["As", 0.3848, 0.1196, 0.4247], ["As", 0.1219, 0.8772, 0.4223], ["As", 0.4, 0.6104, 0.4253], ["As", 0.637, 0.3604, 0.4289], ["As", 0.8794, 0.1115, 0.4347], ["As", 0.6467, 0.8531, 0.4319], ["As", 0.8989, 0.6051, 0.4218], ["In", 0.9943, 0.242, 0.3805], ["In", 0.2505, 0.0039, 0.3772], ["In", 0.9983, 0.7501, 0.3762], ["In", 0.2609, 0.5079, 0.3758], ["In", 0.5058, 0.2556, 0.3782], ["In", 0.7455, 0.9966, 0.3817], ["In", 0.5116, 0.7539, 0.3788], ["In", 0.7443, 0.4965, 0.3799], ["As", 0.125, 0.125, 0.3302], ["As", 0.375, 0.375, 0.3302], ["As", 0.125, 0.625, 0.3302], ["As", 0.375, 0.875, 0.3302], ["As", 0.625, 0.125, 0.3302], ["As", 0.875, 0.375, 0.3302], ["As", 0.625, 0.625, 0.3302], ["As", 0.875, 0.875, 0.3302], ["In", 0.0, 0.0, 0.283], ["In", 0.25, 0.25, 0.283], ["In", 0.0, 0.5, 0.283], ["In", 0.25, 0.75, 0.283], ["In", 0.5, 0.0, 0.283], ["In", 0.75, 0.25, 0.283], ["In", 0.5, 0.5, 0.283], ["In", 0.75, 0.75, 0.283], ["As", 0.125, 0.375, 0.2358], ["As", 0.375, 0.125, 0.2358], ["As", 0.125, 0.875, 0.2358], ["As", 0.375, 0.625, 0.2358], ["As", 0.625, 0.375, 0.2358], ["As", 0.875, 0.125, 0.2358], ["As", 0.625, 0.875, 0.2358], ["As", 0.875, 0.625, 0.2358], ["In", 0.0, 0.25, 0.1887], ["In", 0.25, 0.0, 0.1887], ["In", 0.0, 0.75, 0.1887], ["In", 0.25, 0.5, 0.1887], ["In", 0.5, 0.25, 0.1887], ["In", 0.75, 0.0, 0.1887], ["In", 0.5, 0.75, 0.1887], ["In", 0.75, 0.5, 0.1887], ["As", 0.125, 0.125, 0.1415], ["As", 0.375, 0.375, 0.1415], ["As", 0.125, 0.625, 0.1415], ["As", 0.375, 0.875, 0.1415], ["As", 0.625, 0.125, 0.1415], ["As", 0.875, 0.375, 0.1415], ["As", 0.625, 0.625, 0.1415], ["As", 0.875, 0.875, 0.1415], ["In", 0.992, 0.0072, 0.0937], ["In", 0.246, 0.2497, 0.0929], ["In", 0.0025, 0.5006, 0.0923], ["In", 0.2443, 0.7511, 0.0941], ["In", 0.4979, 0.0058, 0.0936], ["In", 0.7463, 0.2517, 0.0938], ["In", 0.4954, 0.5045, 0.0949], ["In", 0.7501, 0.7536, 0.0905], ["As", 0.1193, 0.3683, 0.0414], ["As", 0.3715, 0.1276, 0.045], ["As", 0.1195, 0.8825, 0.0473], ["As", 0.3551, 0.6107, 0.048], ["As", 0.6264, 0.3867, 0.0486], ["As", 0.861, 0.1234, 0.0436], ["As", 0.618, 0.883, 0.0445], ["As", 0.8928, 0.6366, 0.044], ["In", 0.9579, 0.274, 0.9983], ["In", 0.2626, 0.9797, 0.0002], ["In", 0.0084, 0.7708, 0.9918], ["In", 0.2667, 0.4643, 0.9933], ["In", 0.5022, 0.2621, 0.0033], ["In", 0.7183, 0.0213, 0.9931], ["In", 0.4747, 0.7513, 0.0081], ["In", 0.7466, 0.5235, 0.0043], ["O", 0.0544, 0.884, 0.6283], ["Zr", 0.4842, 0.6601, 0.7622], ["O", 0.4046, 0.0135, 0.8384], ["Zr", 0.6157, 0.48, 0.8323], ["O", 0.8484, 0.3867, 0.9748], ["O", 0.3317, 0.1864, 0.686], ["O", 0.5182, 0.9913, 0.9154], ["O", 0.5708, 0.0608, 0.7625], ["O", 0.2563, 0.2456, 0.6168], ["O", 0.4679, 0.7728, 0.8175], ["O", 0.6833, 0.5541, 0.6477], ["O", 0.7956, 0.4087, 0.7066], ["O", 0.3446, 0.8773, 0.4879], ["O", 0.6865, 0.4114, 0.7832], ["Zr", 0.1706, 0.1182, 0.7069], ["O", 0.9642, 0.454, 0.603], ["Zr", 0.3667, 0.0144, 0.8995], ["Zr", 0.9847, 0.6773, 0.7189], ["O", 0.0066, 0.5465, 0.8689], ["O", 0.3441, 0.8423, 0.9764], ["O", 0.3927, 0.3562, 0.5053], ["Zr", 0.3763, 0.5893, 0.5722], ["O", 0.4927, 0.9809, 0.5296], ["O", 0.7536, 0.724, 0.6047], ["Zr", 0.2759, 0.3485, 0.6652], ["O", 0.33, 0.4361, 0.5904], ["Zr", 0.1774, 0.4864, 0.8837], ["Zr", 0.1562, 0.8542, 0.6792], ["O", 0.0334, 0.1633, 0.5996], ["O", 0.4497, 0.1858, 0.586], ["Zr", 0.2549, 0.0757, 0.8098], ["O", 0.7492, 0.459, 0.5851], ["O", 0.5158, 0.5532, 0.5373], ["O", 0.1038, 0.9901, 0.8252], ["O", 0.1766, 0.3439, 0.9198], ["O", 0.9043, 0.3152, 0.8872], ["Zr", 0.3848, 0.3791, 0.8012], ["Zr", 0.9479, 0.6794, 0.8338], ["Zr", 0.4641, 0.9397, 0.7853], ["O", 0.0048, 0.1721, 0.9479], ["Zr", 0.4757, 0.1619, 0.7245], ["O", 0.4316, 0.1818, 0.9087], ["O", 0.9117, 0.9846, 0.587], ["O", 0.3967, 0.3718, 0.9671], ["Zr", 0.6398, 0.7561, 0.8412], ["O", 0.9531, 0.9807, 0.7703], ["Zr", 0.0746, 0.571, 0.6279], ["O", 0.6266, 0.1847, 0.5115], ["O", 0.9712, 0.7669, 0.8888], ["O", 0.9993, 0.8532, 0.7111], ["O", 0.6334, 0.914, 0.8149], ["O", 0.3968, 0.6121, 0.7074], ["O", 0.826, 0.2826, 0.6419], ["O", 0.9707, 0.2887, 0.7937], ["O", 0.4592, 0.0287, 0.6783], ["O", 0.7633, 0.0054, 0.9283], ["O", 0.5105, 0.3593, 0.8465], ["Zr", 0.0901, 0.8707, 0.7748], ["O", 0.0176, 0.3841, 0.5199], ["O", 0.3141, 0.6546, 0.7797], ["O", 0.7024, 0.0847, 0.5908], ["O", 0.1676, 0.6444, 0.4927], ["O", 0.8114, 0.6743, 0.7231], ["Zr", 0.6974, 0.0662, 0.8051], ["O", 0.6316, 0.1405, 0.8506], ["O", 0.8633, 0.811, 0.9643], ["O", 0.8438, 0.0837, 0.8401], ["O", 0.5828, 0.7664, 0.6665], ["Zr", 0.2818, 0.7201, 0.9331], ["Zr", 0.0938, 0.8729, 0.8858], ["O", 0.605, 0.5817, 0.7223], ["O", 0.2638, 0.0458, 0.574], ["O", 0.2558, 0.6428, 0.8751], ["Zr", 0.8312, 0.8544, 0.909], ["Zr", 0.295, 0.7525, 0.8283], ["O", 0.5975, 0.1369, 0.978], ["O", 0.5928, 0.3274, 0.9214], ["O", 0.1946, 0.4939, 0.6659], ["Zr", 0.1459, 0.1864, 0.9124], ["O", 0.5806, 0.6121, 0.8715], ["Zr", 0.7641, 0.3726, 0.9189], ["Zr", 0.754, 0.5269, 0.752], ["O", 0.4307, 0.3992, 0.6719], ["O", 0.4231, 0.9394, 0.6093], ["O", 0.7526, 0.6172, 0.5307], ["Zr", 0.8489, 0.1375, 0.6066], ["Zr", 0.2254, 0.5906, 0.7285], ["Zr", 0.7678, 0.2291, 0.7019], ["O", 0.8693, 0.2212, 0.5485], ["O", 0.1161, 0.7735, 0.832], ["O", 0.6211, 0.6576, 0.995], ["O", 0.2349, 0.0583, 0.9436], ["O", 0.2661, 0.2561, 0.8042], ["O", 0.1019, 0.6906, 0.6694], ["Zr", 0.6023, 0.1353, 0.9129], ["O", 0.3611, 0.7445, 0.5598], ["Zr", 0.7314, 0.7126, 0.6696], ["Zr", 0.1386, 0.3274, 0.7745], ["O", 0.8778, 0.5428, 0.7991], ["Zr", 0.0957, 0.7148, 0.5435], ["O", 0.4587, 0.2899, 0.7599], ["O", 0.7594, 0.2056, 0.9248], ["Zr", 0.0381, 0.229, 0.5429], ["Zr", 0.3431, 0.9035, 0.5519], ["Zr", 0.9341, 0.4129, 0.8381], ["Zr", 0.897, 0.832, 0.6074], ["Zr", 0.3518, 0.0873, 0.6299], ["O", 0.2146, 0.566, 0.9458], ["Zr", 0.6049, 0.6532, 0.9329], ["O", 0.6513, 0.6413, 0.7954], ["O", 0.9697, 0.7459, 0.7784], ["O", 0.9213, 0.5817, 0.665], ["O", 0.8001, 0.4041, 0.4972], ["O", 0.069, 0.5472, 0.7392], ["Zr", 0.5734, 0.1038, 0.5571], ["Zr", 0.8989, 0.9916, 0.7093], ["Zr", 0.9819, 0.1168, 0.8067], ["O", 0.9893, 0.6978, 0.5924], ["Zr", 0.334, 0.2951, 0.563], ["O", 0.2769, 0.893, 0.7966], ["Zr", 0.1032, 0.0065, 0.5889], ["O", 0.2783, 0.8571, 0.8878], ["O", 0.0593, 0.0694, 0.5261], ["O", 0.4415, 0.6742, 0.9428], ["O", 0.262, 0.4444, 0.7604], ["O", 0.4926, 0.6022, 0.6146], ["Zr", 0.8295, 0.4504, 0.6439], ["O", 0.4753, 0.5189, 0.7939], ["O", 0.6692, 0.788, 0.9061], ["O", 0.8089, 0.0871, 0.6687], ["O", 0.0364, 0.1626, 0.8656], ["O", 0.9674, 0.9708, 0.9022], ["O", 0.9709, 0.5986, 0.519], ["O", 0.3231, 0.4247, 0.866], ["O", 0.4721, 0.8304, 0.7369], ["O", 0.1603, 0.7466, 0.7375], ["O", 0.8015, 0.1226, 0.7515], ["O", 0.1122, 0.4115, 0.8301], ["O", 0.3076, 0.8066, 0.6667], ["Zr", 0.8918, 0.1304, 0.9014], ["O", 0.1245, 0.1485, 0.7695], ["O", 0.3613, 0.0675, 0.76], ["O", 0.1282, 0.7972, 0.9437], ["Zr", 0.8776, 0.4701, 0.5417], ["O", 0.7093, 0.5259, 0.9405], ["O", 0.2062, 0.2511, 0.5269], ["Zr", 0.4337, 0.3416, 0.9049], ["O", 0.7613, 0.448, 0.862], ["O", 0.175, 0.9618, 0.729], ["Zr", 0.6583, 0.5948, 0.5797], ["O", 0.8309, 0.8517, 0.6639], ["O", 0.8048, 0.7626, 0.8458], ["O", 0.0142, 0.0909, 0.6929], ["O", 0.1636, 0.8658, 0.5524], ["Zr", 0.4541, 0.8659, 0.6719], ["O", 0.203, 0.0241, 0.6507], ["O", 0.9493, 0.8243, 0.5165], ["O", 0.2489, 0.1188, 0.87], ["O", 0.615, 0.2211, 0.6968], ["O", 0.1851, 0.6115, 0.5813], ["Zr", 0.5102, 0.5378, 0.6731], ["O", 0.1597, 0.2912, 0.7095]]}, "definitions": "The barrier for holes is the channel's valence edge less the insulator's, and that for electrons is the insulator's conduction edge less the channel's. By our own rule, the glass's valence edge passes over one filled level for every 20 anions, which in oxides usually puts it 0.2 to 0.7 eV under the highest, and with nitrogen can put it further. Its conduction edge passes over up to as many empty levels that are spread over fewer than ten atoms.", "run_times": ["r²SCAN and HSE06 on the channel's crystal in our DFT code (8 atoms): 52 s on 16 vCPUs (AMD EPYC).", "melt, quench and vibrations of the glass with PET-MAD, 6 runs (99 atoms): 888 to 1,535 s each on 4 vCPUs (AMD EPYC, Intel Xeon).", "r²SCAN relaxation of the glass in our DFT code, 6 runs (99 atoms): 70 to 394 s each on 16 vCPUs (AMD EPYC, Intel Xeon).", "levels of the glass in our DFT code, once with HSE06 and twice with dielectric-dependent PBE0, 6 runs (99 atoms): 195 to 486 s each on 16 vCPUs (AMD EPYC, Intel Xeon).", "melt and quench of the insulator on the channel with PET-MAD, 10 runs (250 atoms): 930 to 10,585 s each on 16 vCPUs (AMD EPYC, Intel Xeon).", "r²SCAN relaxation of the stack in our DFT code, 10 runs (250 atoms): 260 to 533 s each on 16 vCPUs (AMD EPYC, Intel Xeon)."]}